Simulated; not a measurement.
{"formula": "CaMgAu4", "space_group": "C2/m", "property": "plasma frequency and Fermi velocity", "method": {"name": "r²SCAN", "program": "The DFT code and BoltzTraP2 26.3.1", "known_error": "In our tests on 28 metals, its plasma frequencies missed the measured ones by 13% in the median and were mostly too high, most of all in the magnets Fe and FeSn, at 1.7 and 2.6 times the measured."}, "notes": ["BoltzTraP2 interpolated the bands from 466 irreducible k-points. The sums over the Fermi surface are at 300 K, without spin–orbit coupling. The plasma frequency is Drude's, unscreened. All electrons are taken to have one mean free path λ, which isn't calculated. Correlations that make electrons heavier are left out."], "values": {"plasma_frequency_eV": 5.77, "rms_fermi_velocity_1e5_m_per_s": 8.83, "resistivity_times_mean_free_path_1e-16_ohm_m2": 14.0, "lowest_plasma_frequency_eV": 4.95, "highest_plasma_frequency_eV": 6.66, "resistivity_times_mean_free_path_along_best_axis_1e-16_ohm_m2": 10.9, "resistivity_times_mean_free_path_along_worst_axis_1e-16_ohm_m2": 19.0}, "structure": {"cell": {"a": 9.448, "b": 3.7, "c": 7.191, "beta": 109.89}, "sites": [["Ca", "2a", 0, 0, 0], ["Mg", "2c", 0, 0, 0.5], ["Au", "4i", 0.3405, 0, 0.206], ["Au", "4i", 0.338, 0, 0.6541]], "relaxed_in": "r²SCAN", "starting_structure": "a calculated one from the Alexandria database"}, "ground_state": {"method": "r²SCAN", "program": "dft", "energy_above_hull_meV_per_atom": 63, "magnetic_order": "none"}, "notes_on_the_results": {"notes": ["The plasma frequency is 6.66 eV at 7° from the normal to the bc plane, 5.56 along b and 4.95 at 7° from c, with a root mean square of 5.77. On their own k-mesh, these sums have 0.32 states per eV and atom at the Fermi level.", "The resistivity times λ is 10.9 × 10⁻¹⁶ Ω m² at 9° from the normal to the bc plane, 14.3 along b and 19.0 at 9° from c, with a harmonic mean of 14.0."]}, "run_times": {"this_property": ["r²SCAN single point with band energies, 3 runs (6 atoms, 450 k-points): from 9 s (bands at 208 k-points) to 11 s (bands at 466 k-points) on 16 vCPUs (AMD EPYC), summing to 30 s.", "BoltzTraP2, band interpolation and Boltzmann transport, 2 runs (6 atoms, 4 bands): 10 s (466 irreducible k-points) and 11 s (208 irreducible k-points) on 4 vCPUs (Intel Xeon).", "Together these used 9.4 vCPU-minutes."]}}